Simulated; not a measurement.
{"formula": "FeTe6O13", "space_group": "P-1", "property": "infrared spectrum", "method": {"name": "r²SCAN+U (U = 2.5 eV on Fe), from the harmonic vibrations at Γ and the Born charges, with those charges from Berry phases, and with the electronic permittivity in HSE06", "program": "dft", "known_error": "In our tests of r²SCAN on 200 measured infrared and Raman lines of 41 crystals, half of the frequencies were within 1.6% and nine in ten within 7%, soft ones worst, but no intensity was compared with a measurement; none of those tests was on a magnet."}, "notes": ["In our tests HSE06's electronic permittivity was 5% below the measured one in MnO, and 7 to 25% below PBEsol+U's in four oxides.", "By symmetry, the optical modes are 60Ag, seen in Raman spectra alone; and 57Au, seen in infrared spectra alone.", "Only a few kinds of bond are examined in naming a mode's motion, so it may also stretch others.", "The magnetic order has less symmetry than the atoms, and the modes are averaged over its domains, so any splitting that it causes is left out.", "The lines are at their harmonic, transverse frequencies. Stability away from Γ wasn't calculated. Intensities are areas, averaged over directions and for a mole of the formula as it's written. A relative one has the largest as 100, and is null where symmetry forbids the line. Only the main shares of the kinetic energy are given.", "The values leave out spin–orbit coupling.", "The remaining notes are on the crystal's structure and ground state.", "The crystal's structure is within 0.1 Å of space group R-3.", "In our tests on oxides, the gap in r²SCAN with a U missed measured ones by 0.5 eV on average, and was about as often too wide as too narrow.", "r²SCAN+U can choose the wrong magnetic order, or give one to a crystal that really has none.", "With a U, an order of the d orbitals can distort a crystal far more than it really does."], "caution": "Some of these results are doubtful; see the notes after them.", "values": {"infrared_active_lines": 57, "strongest_line_cm-1": 312, "its_intensity_km_per_mol": 1691, "total_intensity_km_per_mol": 19693, "highest_polar_longitudinal_frequency_cm-1": 786, "lines": [{"frequency_cm-1": 34, "symmetry": "Au", "relative_intensity": 5, "raman_active": false, "kinetic_energy": "Te 77%, O 23%"}, {"frequency_cm-1": 52, "symmetry": "Ag", "relative_intensity": null, "raman_active": true, "kinetic_energy": "Te 85%"}, {"frequency_cm-1": 53, "symmetry": "Ag", "relative_intensity": null, "raman_active": true, "kinetic_energy": "Te 85%"}, {"frequency_cm-1": 57, "symmetry": "Au", "relative_intensity": 1, "raman_active": false, "kinetic_energy": "Te 89%"}, {"frequency_cm-1": 65, "symmetry": "Ag", "relative_intensity": null, "raman_active": true, "kinetic_energy": "Te 91%"}, {"frequency_cm-1": 72, "symmetry": "Au", "relative_intensity": 5, "raman_active": false, "kinetic_energy": "Te 72%, O 26%"}, {"frequency_cm-1": 73, "symmetry": "Au", "relative_intensity": 2, "raman_active": false, "kinetic_energy": "Te 80%, O 20%"}, {"frequency_cm-1": 74, "symmetry": "Ag", "relative_intensity": null, "raman_active": true, "kinetic_energy": "Te 91%"}, {"frequency_cm-1": 79, "symmetry": "Au", "relative_intensity": 14, "raman_active": false, "kinetic_energy": "Te 74%, O 25%"}, {"frequency_cm-1": 79, "symmetry": "Au", "relative_intensity": 17, "raman_active": false, "kinetic_energy": "Te 72%, O 27%"}, {"frequency_cm-1": 84, "symmetry": "Ag", "relative_intensity": null, "raman_active": true, "kinetic_energy": "Te 86%"}, {"frequency_cm-1": 84, "symmetry": "Au", "relative_intensity": 1, "raman_active": false, "kinetic_energy": "Te 64%, O 36%"}, {"frequency_cm-1": 93, "symmetry": "Au", "relative_intensity": 0, "raman_active": false, "kinetic_energy": "Te 76%, O 23%"}, {"frequency_cm-1": 96, "symmetry": "Ag", "relative_intensity": null, "raman_active": true, "kinetic_energy": "O 48%, Te 41%"}, {"frequency_cm-1": 97, "symmetry": "Au", "relative_intensity": 5, "raman_active": false, "kinetic_energy": "Te 78%, O 22%"}, {"frequency_cm-1": 115, "symmetry": "Au", "relative_intensity": 0, "raman_active": false, "kinetic_energy": "Te 68%, O 27%"}, {"frequency_cm-1": 117, "symmetry": "Au", "relative_intensity": 0, "raman_active": false, "kinetic_energy": "Te 66%, O 30%"}, {"frequency_cm-1": 121, "symmetry": "Ag", "relative_intensity": null, "raman_active": true, "kinetic_energy": "Te 48%, O 40%"}, {"frequency_cm-1": 123, "symmetry": "Ag", "relative_intensity": null, "raman_active": true, "kinetic_energy": "O 50%, Te 35%, Fe 15%"}, {"frequency_cm-1": 124, "symmetry": "Ag", "relative_intensity": null, "raman_active": true, "kinetic_energy": "O 55%, Te 35%"}, {"frequency_cm-1": 132, "symmetry": "Au", "relative_intensity": 22, "raman_active": false, "kinetic_energy": "Te 47%, O 39%"}, {"frequency_cm-1": 137, "symmetry": "Au", "relative_intensity": 15, "raman_active": false, "kinetic_energy": "Te 47%, O 32%, Fe 21%"}, {"frequency_cm-1": 138, "symmetry": "Ag", "relative_intensity": null, "raman_active": true, "kinetic_energy": "Te 60%, O 32%"}, {"frequency_cm-1": 139, "symmetry": "Ag", "relative_intensity": null, "raman_active": true, "kinetic_energy": "Te 56%, O 34%"}, {"frequency_cm-1": 140, "symmetry": "Ag", "relative_intensity": null, "raman_active": true, "kinetic_energy": "Te 58%, O 33%"}, {"frequency_cm-1": 151, "symmetry": "Ag", "relative_intensity": null, "raman_active": true, "kinetic_energy": "Te 69%, O 26%"}, {"frequency_cm-1": 151, "symmetry": "Ag", "relative_intensity": null, "raman_active": true, "kinetic_energy": "Te 72%, O 24%"}, {"frequency_cm-1": 155, "symmetry": "Au", "relative_intensity": 1, "raman_active": false, "kinetic_energy": "Te 57%, Fe 23%, O 20%"}, {"frequency_cm-1": 160, "symmetry": "Au", "relative_intensity": 16, "raman_active": false, "kinetic_energy": "O 62%, Te 35%"}, {"frequency_cm-1": 165, "symmetry": "Ag", "relative_intensity": null, "raman_active": true, "kinetic_energy": "Te 63%, O 29%"}, {"frequency_cm-1": 166, "symmetry": "Au", "relative_intensity": 21, "raman_active": false, "kinetic_energy": "O 66%, Te 32%"}, {"frequency_cm-1": 166, "symmetry": "Ag", "relative_intensity": null, "raman_active": true, "kinetic_energy": "Te 46%, Fe 30%, O 24%"}, {"frequency_cm-1": 169, "symmetry": "Ag", "relative_intensity": null, "raman_active": true, "kinetic_energy": "O 51%, Te 35%"}, {"frequency_cm-1": 170, "symmetry": "Au", "relative_intensity": 14, "raman_active": false, "kinetic_energy": "Fe 45%, Te 28%, O 27%"}, {"frequency_cm-1": 171, "symmetry": "Ag", "relative_intensity": null, "raman_active": true, "kinetic_energy": "O 52%, Te 31%, Fe 16%"}, {"frequency_cm-1": 173, "symmetry": "Ag", "relative_intensity": null, "raman_active": true, "kinetic_energy": "O 48%, Te 27%, Fe 25%"}, {"frequency_cm-1": 175, "symmetry": "Ag", "relative_intensity": null, "raman_active": true, "kinetic_energy": "O 51%, Te 28%, Fe 21%"}, {"frequency_cm-1": 192, "symmetry": "Au", "relative_intensity": 2, "raman_active": false, "kinetic_energy": "O 72%, Te 27%"}, {"frequency_cm-1": 196, "symmetry": "Au", "relative_intensity": 17, "raman_active": false, "kinetic_energy": "O 35%, Te 34%, Fe 30%"}, {"frequency_cm-1": 197, "symmetry": "Au", "relative_intensity": 22, "raman_active": false, "kinetic_energy": "O 40%, Te 33%, Fe 27%"}, {"frequency_cm-1": 201, "symmetry": "Ag", "relative_intensity": null, "raman_active": true, "kinetic_energy": "Te 59%, O 40%"}, {"frequency_cm-1": 202, "symmetry": "Ag", "relative_intensity": null, "raman_active": true, "kinetic_energy": "Te 55%, O 43%"}, {"frequency_cm-1": 209, "symmetry": "Au", "relative_intensity": 1, "raman_active": false, "kinetic_energy": "O 63%, Te 23%"}, {"frequency_cm-1": 209, "symmetry": "Ag", "relative_intensity": null, "raman_active": true, "kinetic_energy": "Te 71%, O 27%"}, {"frequency_cm-1": 211, "symmetry": "Au", "relative_intensity": 3, "raman_active": false, "kinetic_energy": "O 62%, Fe 25%"}, {"frequency_cm-1": 216, "symmetry": "Au", "relative_intensity": 0, "raman_active": false, "kinetic_energy": "O 74%"}, {"frequency_cm-1": 223, "symmetry": "Ag", "relative_intensity": null, "raman_active": true, "kinetic_energy": "Te 43%, O 37%, Fe 20%"}, {"frequency_cm-1": 224, "symmetry": "Ag", "relative_intensity": null, "raman_active": true, "kinetic_energy": "Te 48%, O 36%, Fe 16%"}, {"frequency_cm-1": 227, "symmetry": "Au", "relative_intensity": 59, "raman_active": false, "kinetic_energy": "O 89%", "motion": "stretches Te–O"}, {"frequency_cm-1": 229, "symmetry": "Au", "relative_intensity": 70, "raman_active": false, "kinetic_energy": "O 88%", "motion": "stretches Te–O"}, {"frequency_cm-1": 233, "symmetry": "Au", "relative_intensity": 8, "raman_active": false, "kinetic_energy": "O 55%, Te 43%"}, {"frequency_cm-1": 239, "symmetry": "Ag", "relative_intensity": null, "raman_active": true, "kinetic_energy": "Te 56%, O 23%, Fe 21%"}, {"frequency_cm-1": 244, "symmetry": "Ag", "relative_intensity": null, "raman_active": true, "kinetic_energy": "O 93%"}, {"frequency_cm-1": 251, "symmetry": "Au", "relative_intensity": 13, "raman_active": false, "kinetic_energy": "O 78%"}, {"frequency_cm-1": 252, "symmetry": "Au", "relative_intensity": 7, "raman_active": false, "kinetic_energy": "O 86%"}, {"frequency_cm-1": 256, "symmetry": "Ag", "relative_intensity": null, "raman_active": true, "kinetic_energy": "O 85%"}, {"frequency_cm-1": 257, "symmetry": "Ag", "relative_intensity": null, "raman_active": true, "kinetic_energy": "O 86%"}, {"frequency_cm-1": 271, "symmetry": "Ag", "relative_intensity": null, "raman_active": true, "kinetic_energy": "O 85%"}, {"frequency_cm-1": 272, "symmetry": "Au", "relative_intensity": 0, "raman_active": false, "kinetic_energy": "O 69%, Te 24%"}, {"frequency_cm-1": 282, "symmetry": "Au", "relative_intensity": 3, "raman_active": false, "kinetic_energy": "O 76%, Te 21%"}, {"frequency_cm-1": 284, "symmetry": "Au", "relative_intensity": 17, "raman_active": false, "kinetic_energy": "O 77%"}, {"frequency_cm-1": 287, "symmetry": "Ag", "relative_intensity": null, "raman_active": true, "kinetic_energy": "O 70%, Te 25%"}, {"frequency_cm-1": 296, "symmetry": "Ag", "relative_intensity": null, "raman_active": true, "kinetic_energy": "O 84%"}, {"frequency_cm-1": 297, "symmetry": "Ag", "relative_intensity": null, "raman_active": true, "kinetic_energy": "O 82%"}, {"frequency_cm-1": 304, "symmetry": "Au", "relative_intensity": 97, "raman_active": false, "kinetic_energy": "O 77%, Te 18%"}, {"frequency_cm-1": 309, "symmetry": "Ag", "relative_intensity": null, "raman_active": true, "kinetic_energy": "O 78%, Te 19%"}, {"frequency_cm-1": 310, "symmetry": "Ag", "relative_intensity": null, "raman_active": true, "kinetic_energy": "O 62%, Te 36%"}, {"frequency_cm-1": 312, "symmetry": "Au", "relative_intensity": 100, "raman_active": false, "kinetic_energy": "O 81%, Te 17%"}, {"frequency_cm-1": 313, "symmetry": "Ag", "relative_intensity": null, "raman_active": true, "kinetic_energy": "O 79%, Te 18%"}, {"frequency_cm-1": 334, "symmetry": "Au", "relative_intensity": 29, "raman_active": false, "kinetic_energy": "O 81%, Te 17%"}, {"frequency_cm-1": 336, "symmetry": "Au", "relative_intensity": 13, "raman_active": false, "kinetic_energy": "O 78%, Te 20%"}, {"frequency_cm-1": 350, "symmetry": "Au", "relative_intensity": 21, "raman_active": false, "kinetic_energy": "O 93%"}, {"frequency_cm-1": 352, "symmetry": "Ag", "relative_intensity": null, "raman_active": true, "kinetic_energy": "O 82%, Te 15%"}, {"frequency_cm-1": 354, "symmetry": "Au", "relative_intensity": 17, "raman_active": false, "kinetic_energy": "O 96%"}, {"frequency_cm-1": 355, "symmetry": "Au", "relative_intensity": 12, "raman_active": false, "kinetic_energy": "O 92%"}, {"frequency_cm-1": 356, "symmetry": "Ag", "relative_intensity": null, "raman_active": true, "kinetic_energy": "O 83%"}, {"frequency_cm-1": 365, "symmetry": "Ag", "relative_intensity": null, "raman_active": true, "kinetic_energy": "O 88%"}, {"frequency_cm-1": 367, "symmetry": "Au", "relative_intensity": 2, "raman_active": false, "kinetic_energy": "O 93%"}, {"frequency_cm-1": 375, "symmetry": "Au", "relative_intensity": 0, "raman_active": false, "kinetic_energy": "O 95%"}, {"frequency_cm-1": 378, "symmetry": "Au", "relative_intensity": 0, "raman_active": false, "kinetic_energy": "O 94%"}, {"frequency_cm-1": 394, "symmetry": "Ag", "relative_intensity": null, "raman_active": true, "kinetic_energy": "O 96%"}, {"frequency_cm-1": 400, "symmetry": "Ag", "relative_intensity": null, "raman_active": true, "kinetic_energy": "O 91%"}, {"frequency_cm-1": 403, "symmetry": "Ag", "relative_intensity": null, "raman_active": true, "kinetic_energy": "O 95%"}, {"frequency_cm-1": 429, "symmetry": "Ag", "relative_intensity": null, "raman_active": true, "kinetic_energy": "O 93%", "motion": "stretches Te–O"}, {"frequency_cm-1": 430, "symmetry": "Ag", "relative_intensity": null, "raman_active": true, "kinetic_energy": "O 93%", "motion": "stretches Te–O"}, {"frequency_cm-1": 441, "symmetry": "Au", "relative_intensity": 1, "raman_active": false, "kinetic_energy": "O 95%"}, {"frequency_cm-1": 453, "symmetry": "Ag", "relative_intensity": null, "raman_active": true, "kinetic_energy": "O 99%"}, {"frequency_cm-1": 466, "symmetry": "Au", "relative_intensity": 0, "raman_active": false, "kinetic_energy": "O 95%", "motion": "stretches Te–O"}, {"frequency_cm-1": 477, "symmetry": "Au", "relative_intensity": 1, "raman_active": false, "kinetic_energy": "O 96%", "motion": "stretches Te–O"}, {"frequency_cm-1": 485, "symmetry": "Au", "relative_intensity": 6, "raman_active": false, "kinetic_energy": "O 92%", "motion": "stretches Te–O"}, {"frequency_cm-1": 494, "symmetry": "Ag", "relative_intensity": null, "raman_active": true, "kinetic_energy": "O 99%", "motion": "stretches Te–O"}, {"frequency_cm-1": 499, "symmetry": "Ag", "relative_intensity": null, "raman_active": true, "kinetic_energy": "O 97%", "motion": "stretches Te–O"}, {"frequency_cm-1": 502, "symmetry": "Ag", "relative_intensity": null, "raman_active": true, "kinetic_energy": "O 97%", "motion": "stretches Te–O"}, {"frequency_cm-1": 558, "symmetry": "Au", "relative_intensity": 94, "raman_active": false, "kinetic_energy": "O 93%", "motion": "stretches Te–O"}, {"frequency_cm-1": 570, "symmetry": "Au", "relative_intensity": 71, "raman_active": false, "kinetic_energy": "O 90%", "motion": "stretches Te–O"}, {"frequency_cm-1": 573, "symmetry": "Ag", "relative_intensity": null, "raman_active": true, "kinetic_energy": "O 95%", "motion": "stretches Te–O"}, {"frequency_cm-1": 578, "symmetry": "Au", "relative_intensity": 77, "raman_active": false, "kinetic_energy": "O 91%", "motion": "stretches Te–O"}, {"frequency_cm-1": 600, "symmetry": "Au", "relative_intensity": 95, "raman_active": false, "kinetic_energy": "O 92%", "motion": "stretches Te–O"}, {"frequency_cm-1": 606, "symmetry": "Ag", "relative_intensity": null, "raman_active": true, "kinetic_energy": "O 93%", "motion": "stretches Te–O"}, {"frequency_cm-1": 626, "symmetry": "Ag", "relative_intensity": null, "raman_active": true, "kinetic_energy": "O 93%", "motion": "stretches Te–O"}, {"frequency_cm-1": 631, "symmetry": "Au", "relative_intensity": 25, "raman_active": false, "kinetic_energy": "O 93%", "motion": "stretches Te–O"}, {"frequency_cm-1": 640, "symmetry": "Au", "relative_intensity": 22, "raman_active": false, "kinetic_energy": "O 93%", "motion": "stretches Te–O"}, {"frequency_cm-1": 644, "symmetry": "Ag", "relative_intensity": null, "raman_active": true, "kinetic_energy": "O 94%", "motion": "stretches Te–O"}, {"frequency_cm-1": 660, "symmetry": "Ag", "relative_intensity": null, "raman_active": true, "kinetic_energy": "O 95%", "motion": "stretches Te–O"}, {"frequency_cm-1": 662, "symmetry": "Ag", "relative_intensity": null, "raman_active": true, "kinetic_energy": "O 95%", "motion": "stretches Te–O"}, {"frequency_cm-1": 698, "symmetry": "Au", "relative_intensity": 44, "raman_active": false, "kinetic_energy": "O 91%", "motion": "stretches Te–O"}, {"frequency_cm-1": 699, "symmetry": "Ag", "relative_intensity": null, "raman_active": true, "kinetic_energy": "O 93%", "motion": "stretches Te–O"}, {"frequency_cm-1": 700, "symmetry": "Au", "relative_intensity": 40, "raman_active": false, "kinetic_energy": "O 91%", "motion": "stretches Te–O"}, {"frequency_cm-1": 706, "symmetry": "Ag", "relative_intensity": null, "raman_active": true, "kinetic_energy": "O 93%", "motion": "stretches Te–O"}, {"frequency_cm-1": 711, "symmetry": "Ag", "relative_intensity": null, "raman_active": true, "kinetic_energy": "O 93%", "motion": "stretches Te–O"}, {"frequency_cm-1": 728, "symmetry": "Au", "relative_intensity": 5, "raman_active": false, "kinetic_energy": "O 92%", "motion": "stretches Te–O"}, {"frequency_cm-1": 752, "symmetry": "Ag", "relative_intensity": null, "raman_active": true, "kinetic_energy": "O 92%", "motion": "stretches Te–O"}, {"frequency_cm-1": 761, "symmetry": "Au", "relative_intensity": 22, "raman_active": false, "kinetic_energy": "O 91%", "motion": "stretches Te–O"}, {"frequency_cm-1": 764, "symmetry": "Ag", "relative_intensity": null, "raman_active": true, "kinetic_energy": "O 93%", "motion": "stretches Te–O"}, {"frequency_cm-1": 765, "symmetry": "Ag", "relative_intensity": null, "raman_active": true, "kinetic_energy": "O 93%", "motion": "stretches Te–O"}, {"frequency_cm-1": 779, "symmetry": "Au", "relative_intensity": 2, "raman_active": false, "kinetic_energy": "O 92%", "motion": "stretches Te–O"}, {"frequency_cm-1": 780, "symmetry": "Au", "relative_intensity": 2, "raman_active": false, "kinetic_energy": "O 92%", "motion": "stretches Te–O"}]}, "structure": {"cell": {"a": 8.692, "b": 8.721, "c": 8.731, "alpha": 71.92, "beta": 72.01, "gamma": 72.11}, "sites": [["Fe", "2i", 0.2431, 0.2422, 0.2428], ["Te", "2i", 0.031, 0.9209, 0.3229], ["Te", "2i", 0.0777, 0.6773, 0.9706], ["Te", "2i", 0.1668, 0.4871, 0.5575], ["Te", "2i", 0.3248, 0.0295, 0.9202], ["Te", "2i", 0.4418, 0.8331, 0.5135], ["Te", "2i", 0.4876, 0.5577, 0.1663], ["O", "2i", 0.0441, 0.383, 0.1342], ["O", "2i", 0.101, 0.4224, 0.3973], ["O", "2i", 0.11, 0.8751, 0.8008], ["O", "2i", 0.1257, 0.1986, 0.8887], ["O", "2i", 0.1366, 0.0418, 0.3837], ["O", "2i", 0.1972, 0.699, 0.4453], ["O", "2i", 0.2003, 0.8889, 0.1253], ["O", "2i", 0.3001, 0.5551, 0.8045], ["O", "2i", 0.385, 0.1357, 0.0405], ["O", "2i", 0.3973, 0.1011, 0.422], ["O", "2i", 0.4118, 0.4112, 0.4109], ["O", "2i", 0.4213, 0.3975, 0.1016], ["O", "2i", 0.446, 0.196, 0.6983]], "relaxed_in": "r²SCAN+U (U = 2.5 eV on Fe)", "starting_structure": "a calculated one from the Materials Project"}, "ground_state": {"method": "r²SCAN+U", "program": "dft", "energy_above_hull_meV_per_atom": 2, "magnetic_order": "antiferromagnetic"}, "notes_on_the_results": {"notes": ["The second strongest line, at 304 cm⁻¹, is 97% as strong as the strongest, so a small error could make them change places.", "The Born charges, as means over directions and each element's atoms, are 2.54 for Fe, 4.52 for Te and −2.28 for O. A line's dipole needn't follow from the mean Born charges, since their principal values run from 2.49 to 6.40 for Te and from −4.58 to −0.91 for O.", "The remaining notes are on the crystal's structure and ground state.", "The crystal's relaxation began in space group R-3 with 40 atoms in the primitive cell, and didn't keep that symmetry."]}, "run_times": {"this_property": ["r²SCAN+U finite-difference Γ-point phonons with their ground state (40 atoms, 3×3×3 k-mesh, spin-polarised): 3.3 h on 16 vCPUs (AMD EPYC).", "r²SCAN+U single point with Berry-phase polarisation, 241 runs (40 atoms, 4×4×4 k-mesh, spin-polarised): 1.8 to 5.0 min each on 16 vCPUs (AMD EPYC), summing to 13 h.", "HSE06 single point (40 atoms, 8 k-points, spin-polarised): 45 min on 16 vCPUs (AMD EPYC).", "HSE06 DFPT permittivity and Born charges with their ground state (40 atoms, 8 k-points, further k-points of its own for the field's response, spin-polarised): 20 min on 32 vCPUs (AMD EPYC).", "Together these used 285 vCPU-hours."]}}